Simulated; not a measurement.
{"formula": "Ni2ScSbO6", "space_group": "R3", "property": "electronic permittivity and Born charges", "method": {"name": "HSE06 perturbation theory, with the ions held, on the structure from r²SCAN+U (U = 2.4 eV on Ni), in its magnetic order", "program": "dft", "known_error": "In our tests of HSE06 on 15 magnetic insulators, beside four in which it gave no value or didn't finish, the electronic permittivity was typically 6% from the measured one, and no crystal's mean error was much over 10%, except in two compounds of Eu, whose values were 20 and 51% too high."}, "notes": ["The indices and the reflectance, at normal incidence, hold well below the gap and above the vibrations, and the polarisability is by Clausius and Mossotti's relation. A single permittivity is a mean over directions, and the single index and the reflectance follow from the mean electronic permittivity. The principal indices are listed lowest first, and the birefringence is their spread.", "Tensors have x along a and y in the plane of a and b, and a Born tensor is that of the atom at its site's listed position, with a row for each direction of the field. An element's sites are numbered in the structure's order.", "The structure's stability wasn't tested in HSE06.", "The values leave out spin–orbit coupling.", "The remaining notes are on the crystal's structure and ground state.", "In our tests on oxides of divalent Mn or Ni, the gap in r²SCAN with a U was mostly too narrow, by up to 1.8 eV.", "r²SCAN+U can choose the wrong magnetic order, or give one to a crystal that really has none."], "values": {"electronic_permittivity": 4.18, "refractive_index": 2.04, "principal_refractive_indices": [2.033, 2.05, 2.05], "birefringence": 0.017, "reflectance_below_the_gap": 0.118, "electronic_polarisability_Å3_per_formula_unit": 13.3, "electronic_permittivity_tensor": [[4.2, 0, 0], [0, 4.2, 0], [0, 0, 4.13]], "born_charges_e": [{"site": "Ni1", "mean": 1.98, "tensor": [[2.1, 0, 0], [0, 2.1, 0], [0, 0, 1.75]]}, {"site": "Ni2", "mean": 2.04, "tensor": [[1.95, 0.04, 0], [-0.04, 1.95, 0], [0, 0, 2.2]]}, {"site": "Sc", "mean": 4.04, "tensor": [[4.07, -0.38, 0], [0.38, 4.07, 0], [0, 0, 3.99]]}, {"site": "Sb", "mean": 4.88, "tensor": [[4.87, 0.24, 0], [-0.24, 4.87, 0], [0, 0, 4.91]]}, {"site": "O1", "mean": -2.14, "tensor": [[-1.91, 0.01, 0.34], [-0.06, -2.37, -0.47], [0.4, -0.49, -2.13]]}, {"site": "O2", "mean": -2.18, "tensor": [[-2.36, 0.23, -0.26], [0.25, -2.01, 0.54], [-0.26, 0.64, -2.15]]}]}, "structure": {"cell": {"a": 5.174, "c": 14.067}, "sites": [["Ni", "3a", 0, 0, 0], ["Ni", "3a", 0, 0, 0.4951], ["Sc", "3a", 0, 0, 0.2033], ["Sb", "3a", 0, 0, 0.6967], ["O", "9b", 0.0298, 0.3472, 0.7642], ["O", "9b", 0.0375, 0.6667, 0.269]], "relaxed_in": "r²SCAN+U (U = 2.4 eV on Ni)", "starting_structure": "a calculated one from the Materials Project"}, "ground_state": {"method": "r²SCAN+U", "program": "dft", "energy_above_hull_meV_per_atom": 0, "magnetic_order": "ferrimagnetic"}, "notes_on_the_results": {"notes": ["The remaining notes are on the crystal's structure and ground state.", "Its opposed Ni moments are equal, as in an antiferromagnet, and it counts as ferrimagnetic only because no symmetry relates their sites."]}, "run_times": {"this_property": ["HSE06 single point (10 atoms, 25 k-points, spin-polarised): 42 s on 16 vCPUs (Intel Xeon).", "HSE06 DFPT permittivity and Born charges with their ground state, 2 runs (10 atoms, spin-polarised): 4.9 min (25 k-points) and 14 min (98 k-points) on 16 vCPUs.", "Together these used 5.3 vCPU-hours."]}}